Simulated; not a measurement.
{"formula": "CaRh12B6", "space_group": "R-3m", "property": "relaxed structure and formation energy", "method": {"name": "r²SCAN", "program": "dft", "known_error": "On alloys and other crystals with few anions or none in our tests, it missed measured formation enthalpies by 0.05 eV per atom and volumes by 1.5% on average. Its competing phases and elements may have used any of our builds. Put on one zero, their energies agreed within 0.13 meV per atom in nine of ten, but about one magnetic run in fifty ended in another state."}, "notes": ["A learned potential took the relaxation's first steps, and DFT finished it. No distortion of lower symmetry was looked for, except any that an order of spins or orbitals brings, so the crystal may be unstable against one.", "The hull is built from a list of measured and predicted phases of these elements, in the same method. Most of those were relaxed by a learned potential and then loosely by DFT, which in a few left the potential's cell as it was.", "In our tests the cohesive energies of 22 transition metals missed by 0.4 eV per atom on average, and a compound carries its elements' errors in proportion.", "The states at the Fermi level are averaged over about 0.1 eV.", "A label such as Rh1 counts that element's sites, in the structure's order.", "The formation energy is relative to fcc Ca, fcc Rh and α-rhombohedral B.", "Our list of phases has no other structure of this formula, so none was compared."], "structure": {"cell": {"a": 10.144, "c": 8.013}, "sites": [["Ca", "3a", 0, 0, 0], ["Rh", "18g", 0.3663, 0, 0.5], ["Rh", "18h", 0.0886, 0.9114, 0.3634], ["B", "18h", 0.1459, 0.8541, 0.6204]], "relaxed_in": "r²SCAN", "before_relaxation": {"source": "a calculated one from the Alexandria database", "space_group": "R-3m", "cell": {"a": 10.246, "c": 8.064}, "sites": [["Ca", "3a", 0, 0, 0], ["Rh", "18g", 0.3668, 0, 0.5], ["Rh", "18h", 0.0885, 0.9115, 0.3632], ["B", "18h", 0.1455, 0.8545, 0.6198]]}}, "values": {"formation_energy_eV_per_atom": -0.377, "energy_above_hull_meV_per_atom": 40, "cohesive_energy_eV_per_atom": 5.88, "band_gap_eV": 0.0, "states_at_fermi_level_per_eV_per_atom": 0.77, "unenhanced_sommerfeld_coefficient_mJ_per_K2_per_mol_of_atoms": 1.81, "density_g_per_cm3": 9.35, "volume_Å3_per_atom": 12.53, "magnetic_order": "none", "dimensions_of_bonding": 3, "is_polar": false, "nearest_neighbours_Å": {"Rh–B": 2.19, "Ca–Rh": 3.3}, "neighbours": {"Ca": "18 Rh (6 at 3.30 and 12 at 3.49 Å) and 6 B at 3.31 Å", "Rh1": "4 B (2 at 2.19 and 2 at 2.21 Å), 7 Rh at 2.67 to 2.73 Å and 2 Ca at 3.49 Å", "Rh2": "3 B (2 at 2.24 and 1 at 2.29 Å), 9 Rh at 2.67 to 2.78 Å and 1 Ca at 3.30 Å [1 more B at 3.08 Å]", "B": "7 Rh at 2.19 to 2.29 Å and 1 Ca at 3.31 Å"}, "lowest_mixture_of_other_formulas": [{"formula": "Rh2B", "space_group": "P2_1/m", "share_of_atoms": 0.632, "formation_energy_eV_per_atom": -0.316, "structure_is_from": "our own calculations"}, {"formula": "CaRh3B2", "space_group": "P6/mmm", "share_of_atoms": 0.316, "formation_energy_eV_per_atom": -0.687, "structure_is_from": "the Materials Project"}, {"formula": "Rh", "share_of_atoms": 0.053}], "energy_above_that_mixture_meV_per_atom": 40}, "notes_on_the_results": {"notes": ["No lower state came from starting with parallel or opposed spins."]}, "run_times": {"relaxation_and_ground_state": ["The learned potential PET-MAD, first guess at the structure, which DFT may not use (19 atoms): 15 s on 4 vCPUs (AMD EPYC).", "r²SCAN single point, 3 runs (19 atoms): from 16 s (160 k-points, light settings) to 39 s (54 k-points, spin-polarised) on 4 vCPUs (Intel Xeon), summing to 74 s.", "r²SCAN single point, 9 runs: from 5 s (19 atoms, 175 k-points, spin-polarised, light settings) to 31 s (38 atoms, 80 k-points, spin-polarised, light settings) on 16 vCPUs, summing to 2.5 min.", "r²SCAN relaxation (19 atoms, 176 k-points, 5 steps): 7 s on 16 vCPUs (AMD EPYC).", "r²SCAN single point with band energies (19 atoms, 6×6×6 k-mesh, bands at 116 k-points): 17 s on 16 vCPUs (Intel Xeon).", "Together these used 52 vCPU-minutes."]}}